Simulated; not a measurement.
{"formula": "KLaTe2", "space_group": "R-3m", "property": "point defect", "of": {"defect": "K vacancy"}, "method": {"name": "r²SCAN+rVV10 supercell at one k-point, searched from several starting structures in PBEsol, corrected for its size, and set against HSE06's band edges", "program": "VASP 6.6.1, with our DFT code for the band edges and the permittivity, and pydefect 0.10.1 for the correction", "known_error": "This sort of defect wasn't checked systematically, but donors' levels deeper than 0.1 eV were 0.4 eV from measured ones on average, and anion vacancies' 0.6 eV, and localised holes were up to 0.8 eV too deep; formation energies were 0.5 eV off for Schottky and Frenkel pairs, nearly all in halides, and a like calculation of neutral oxygen vacancies was 0.8 eV off."}, "notes": ["Charges from +1 to −1 were calculated, in a supercell of 48 atoms whose images lie 12.7 Å apart. There, at one mean-value k-point, away from Γ, VASP relaxed eight defect structures with PBEsol, and then, with r²SCAN+rVV10, the best at each charge that the defect held. A relaxation stops, often at its first step in the second functional, once it is predicted to gain under 4 meV more in the first or 8 meV in the second, and that gain is counted. One that runs out of steps may have up to 50 meV left. The size correction (after Kumagai and Oba) uses a static permittivity of 7.5 to 13.7 by axis.", "Only the nearest neighbours are listed, so longer bonds may be left out.", "The remaining notes are on the crystal's structure and ground state.", "The gap in r²SCAN+rVV10 is typically 20 to 30% too narrow, by our tests.", "With spin–orbit coupling a gap in r²SCAN+rVV10 is usually too narrow, so it needn't be nearer the real one than the gap without."], "caution": "Some of these results are doubtful; see the notes after them.", "values": {"host_band_gap_eV": 2.2, "stable_charges": [0, -1], "further_charges_may_be_stable": true, "transition_levels": [{"charges": "0/-1", "above_valence_band_eV": 0.15, "below_conduction_band_eV": 2.06}], "formation_energy_with_fermi_level_at_valence_band_top_eV": {"+1": 1.72, "0": 1.68, "-1": 1.83}, "formation_energy_with_fermi_level_in_mid_gap_eV": 0.73, "growth_for_these_energies": {"favours_the_defect": "most", "chemical_potentials_from_elements_at_0_K_eV": {"K": -2.06}, "in_equilibrium_with": ["solid LaTe₂ from the Materials Project"]}, "opposite_growth": {"chemical_potentials_from_elements_at_0_K_eV": {"K": -0.32}, "in_equilibrium_with": ["solid K₂Te from the Materials Project", "solid LaTe from the Materials Project"], "adds_to_formation_energy_eV": 1.74}, "unpaired_electrons": {"0": 1, "-1": 0}}, "structure": {"cell": {"a": 4.686, "c": 24.219}, "sites": [["K", "3a", 0, 0, 0], ["La", "3b", 0, 0, 0.5], ["Te", "6c", 0, 0, 0.2402]], "relaxed_in": "r²SCAN+rVV10", "starting_structure": "a measured one from the Crystallography Open Database"}, "ground_state": {"method": "r²SCAN+rVV10", "program": "our DFT code", "energy_above_hull_meV_per_atom": 0, "magnetic_order": "none"}, "notes_on_the_results": {"notes": ["Aligned by the mean electrostatic potential, HSE06's valence-band top lies 0.18 eV below r²SCAN+rVV10's, and its conduction-band bottom 0.11 eV above r²SCAN+rVV10's, whose gap is 1.91 eV with the supercell's settings. These values leave out spin–orbit coupling, which narrows the ground state's gap by 0.25 eV. Unless it is said below, a deep level stays put while those edges move, so its depth changes by that edge's shift.", "At the level (0/−1) the hole is localised on a single Te (one with 2 K and 3 La neighbours), though it is at the point of spreading. Its energy is taken from the orbital that it empties, in the distorted cell with that orbital filled, since r²SCAN would spread it out, and moves with the valence-band top from r²SCAN to HSE06. In our tests holes that spread this far over their neighbours came out 0.2 to 0.3 eV too deep in a cell of the usual size. So this acceptor may really be shallow. It isn't known whether the defect can turn positive, since no starting structure put a second hole into the first one's distortion.", "At a charge of −1, its 6 nearest Te (at first 3.52 Å away) move about 0.05 Å outwards. At a charge of 0 the defect has the localised hole. 46% of its orbital is on one Te, with 18% in all on two more Te nearby. The first Te's 3 bonds to La, of 3.20 Å, lengthen by 0.08 Å, and its 2 bonds to K, of 3.50 Å, lengthen by 0.22 Å.", "At a charge of +1 it or the atoms near it can rearrange, but the best such structure that was found misses being stable by 0.04 eV where it comes nearest: one Te atom nearby moves 1.1 Å towards the site, and then has 1 Te at 2.80 Å and 2 La at 3.27 to 3.41 Å, while one other Te atom moves 1.1 Å towards the site.", "Much of the conduction-band bottom lies on La, whose 4f levels r²SCAN+rVV10 misplaces, so the defect's levels are less sure than usual.", "These further numbers aren't settled. The distortion that traps the hole costs 0.60 eV, so that its light would peak at 1.46 eV.", "With the Fermi level at the valence-band top, La on K's site and a distant vacancy of La together cost 1.4 eV less, so there this vacancy may turn into such a pair.", "With the Fermi level less than 0.37 eV below the conduction-band bottom its energy is below zero, so it would form until it had pushed the Fermi level back."]}, "run_times": {"this_property": ["Our DFT code, r²SCAN single point, 2 runs (4 atoms): 5 s (64 k-points) and 7 s (256 k-points) on 4 vCPUs (AMD EPYC).", "Our DFT code, r²SCAN single point with band energies, 2 runs (4 atoms, 64 k-points): 5 s (bands at 13 k-points) and 7 s (bands at 48 k-points) on 4 vCPUs (AMD EPYC).", "Our DFT code, HSE06 single point with band energies (4 atoms, 64 k-points, bands at 1 k-point): 24 s on 16 vCPUs (AMD EPYC).", "Our DFT code, r²SCAN single point with band energies (4 atoms, 108 k-points, bands at 4 k-points): 6 s on 4 vCPUs (AMD EPYC).", "Our DFT code, r²SCAN DFPT Γ-point phonons, permittivity and Born charges with their ground state (4 atoms, 108 k-points, further k-points of its own for the field's response): 29 s on 4 vCPUs (AMD EPYC).", "pydefect, finite-size charge corrections, 10 runs: 2 to 4 s each on 4 vCPUs (AMD EPYC), summing to 26 s.", "Its runs, timed or not, include those on the perfect crystal, and any on an element, but not those behind its hull of competing phases."]}}